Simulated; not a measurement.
{"material": "amorphous SiO₂/largely crystalline HfO₂ with an oxide layer of 75% Sn and 25% Tm", "family": "dipole layers between amorphous silica and largely crystalline hafnia", "design": {"dopant": "Sn", "codopant": "Tm", "share": 25}, "added_cations_1e14_per_cm2": {"Sn": 5.44, "Tm": 1.81}, "method": "Learned potentials made this structure. NEP89 quenched the two films, and PET-MAD relaxed them, and then, with every mass set to 25 u, melted the middle of the stack at 5000 K, held it at 3200 K for 4.5 ps, cooled it to 1400 K in 9 ps and then to 100 K, and relaxed it. r²SCAN in our DFT code at 500 eV (PAW, Γ point, dipole correction) then relaxed it for up to 12 steps, towards 0.12 eV/Å. Atoms tagged 0 stayed where the potentials put them, and those tagged 2 moved as one body. The undoped stacks' and crystalline oxides' values were calculated beforehand in our DFT code, with the same PAW files. A threshold shift is the vacuum step of a blank, which is the same stack with a layer of HfO₂, less this stack's. The learned potential is poor for open 4f shells, so it melted Lu in place of Tm, and only the DFT relaxation tells the two apart. There Tm is trivalent, with its 4f electrons held in the core, so their levels are left out of the gap.", "check_against_measurements": "This method missed its check: for six elements, differences between mean shifts were 0.32 V off, where 0.25 was allowed and predicting no change gives 0.44. That supports a large change's direction, and not its size. The other quantities are unchecked. No measured shift was compared for Sn. No measured shift was compared for Tm.", "limits": "There is no silicon channel, gate metal or fixed charge, and the layer was put at the interface by hand. The potentials have no explicit long-range electrostatics. PET-MAD's energies favour large dipoles more than r²SCAN's do, so it probably exaggerates differences between layers. The slab's free faces can set its gap. The melt's height is fixed by an assumed volume for each oxide, which the added thickness mostly repeats.", "note": "This is one small glass. Its step scatters from glass to glass by 0.6 to 1.2 V, depending on the layer, so only the mean of many is a prediction. A state's shares are as our DFT code divides it among the atoms, and another division would give other shares.", "caution": "Some of these results are doubtful; see the notes after them.", "zero_of_the_shifts": "The blank only adds HfO₂ to HfO₂, which should shift nothing, yet its vacuum step lies 0.26 ± 0.05 V from that of the stack with no layer, for an unknown cause. So the zero of these shifts is unsure by about that much, and those from the blank were mostly more negative than the measured ones. This layer's mean shift is negative from the blank and positive from the stack with no layer, so the calculation doesn't show which way it moves a threshold.", "threshold_shift_of_all_cells_V": {"mean": -0.07, "standard_error": 0.075, "cells": 117, "mean_from_the_stack_with_no_layer": 0.19}, "r2SCAN": {"vacuum_step_hafnia_less_silica_eV": -1.432, "slab_gap_eV": 2.896, "highest_filled_state_shares": {"O": 0.95, "Si": 0.0, "Hf": 0.04, "Sn": 0.01, "Tm": 0.0}, "lowest_empty_state_shares": {"O": 0.58, "Si": 0.04, "Hf": 0.04, "Sn": 0.34, "Tm": 0.01}, "threshold_shift_V": -0.567, "largest_force_left_eV_per_angstrom": 0.09, "dopants": {"Sn": {"effective_coordination_number": 4.9, "oxygen_bond_angstrom": 2.037, "share_of_its_oxygens_on_Si": 0.27, "share_of_its_oxygens_on_Hf": 0.62}, "Tm": {"effective_coordination_number": 5.49, "oxygen_bond_angstrom": 2.231, "share_of_its_oxygens_on_Si": 0.4, "share_of_its_oxygens_on_Hf": 0.6}}, "Si_O_Si_bridges": 43, "oxygens_on_one_Si": 10, "O_O_bonds": 0}, "HSE06_on_that_structure": {"vacuum_step_hafnia_less_silica_eV": -1.522, "slab_gap_eV": 3.983}, "structure_from_the_learned_potentials": {"cell_angstrom": [10.5, 10.5, 29.0], "elements": "O O O O Si O O Si O O O Si O O Si O O Si O O O O O O O O O O Si O Si O Si O O Si O Si O O O O Si O Si O O Si O O Si Si Si O O Si O O O O O Si Si O Si Si O Si Si Si O O O O O O O O O O O Hf Hf O Hf Hf O O O O O O O O O O O O O Hf O Hf O Hf O O O Hf O O O O Hf O O O O O Hf O Hf O Hf Hf Hf Hf Hf Hf Hf Hf O O O Hf Hf O O Hf O O O Hf O Hf O O O Sn O O O Sn O O O Sn O O O Sn O O Tm Sn O Tm Sn", "tags": "10111101010011110011001101001001100010001001010101010111000000010100100111211111222121211122212122222212121112221111221211211111212212222222111211111111111111111111111", "positions_angstrom": [[1.122, 1.776, 9.899], [8.316, 8.392, 5.311], [3.992, 5.03, 12.324], [1.511, 1.08, 12.408], [1.016, 2.304, 11.43], [8.573, 4.805, 12.15], [6.318, 6.711, 5.132], [2.476, 4.552, 12.751], [1.421, 1.264, 5.386], [5.234, 1.204, 10.388], [6.534, 1.057, 5.811], [5.37, 5.598, 5.824], [6.028, 9.201, 10.143], [4.076, 5.334, 9.636], [9.909, 7.647, 10.386], [10.013, 2.573, 11.95], [9.181, 1.003, 5.452], [1.27, 0.757, 8.683], [1.769, 6.006, 13.026], [7.49, 2.35, 11.605], [0.269, 9.429, 5.587], [5.67, 9.144, 5.619], [9.62, 7.368, 11.969], [3.113, 7.548, 8.65], [2.613, 5.385, 7.427], [5.687, 3.822, 10.803], [7.86, 4.992, 7.989], [8.038, 2.604, 7.169], [4.937, 5.235, 11.007], [3.978, 0.631, 5.587], [2.709, 4.539, 6.043], [9.42, 6.256, 9.757], [2.266, 8.615, 9.52], [3.137, 3.019, 6.34], [5.168, 0.045, 7.884], [8.206, 8.943, 8.211], [1.193, 9.702, 9.03], [0.126, 0.5, 5.97], [1.202, 4.577, 5.451], [2.591, 0.856, 7.756], [1.849, 3.695, 11.483], [9.595, 8.329, 7.633], [6.825, 8.054, 5.894], [5.859, 6.532, 11.163], [2.78, 1.459, 6.255], [5.158, 2.292, 12.921], [8.992, 4.563, 5.649], [8.894, 6.234, 12.864], [10.44, 6.802, 5.659], [7.251, 1.665, 14.925], [10.389, 5.257, 6.132], [0.81, 10.493, 13.472], [3.793, 6.082, 8.268], [1.078, 7.761, 10.339], [9.129, 3.674, 9.823], [5.853, 2.326, 11.404], [3.939, 5.173, 5.155], [8.042, 10.459, 7.646], [7.034, 8.044, 7.523], [0.086, 0.824, 7.582], [4.993, 6.322, 7.225], [9.786, 8.22, 6.017], [7.77, 4.099, 6.639], [8.767, 8.744, 9.808], [9.235, 4.966, 8.858], [4.972, 10.277, 9.553], [6.305, 4.276, 5.98], [5.329, 0.082, 6.262], [8.738, 3.379, 11.374], [7.97, 1.132, 6.534], [10.423, 5.112, 7.766], [3.484, 9.663, 10.011], [2.074, 0.349, 19.576], [6.778, 7.331, 19.167], [5.798, 7.041, 23.813], [9.902, 3.512, 20.186], [2.109, 2.004, 16.742], [4.355, 4.982, 18.129], [4.61, 0.05, 20.292], [1.354, 9.7, 17.532], [8.561, 1.79, 22.051], [1.841, 8.787, 23.44], [4.427, 0.038, 22.34], [7.506, 4.924, 18.827], [9.675, 3.54, 22.34], [5.582, 5.384, 19.561], [5.839, 5.284, 21.857], [5.573, 6.822, 16.268], [2.35, 3.542, 13.975], [9.454, 8.725, 18.531], [8.24, 7.036, 23.866], [2.988, 0.038, 23.864], [3.312, 5.288, 22.052], [4.094, 0.096, 15.801], [0.548, 7.04, 23.812], [10.132, 5.298, 18.217], [5.798, 3.537, 23.815], [0.591, 8.786, 21.855], [2.989, 3.537, 23.868], [1.84, 5.287, 23.44], [8.24, 0.037, 23.864], [7.093, 8.786, 23.441], [10.134, 1.73, 18.218], [1.841, 1.785, 23.44], [1.698, 7.234, 19.409], [0.589, 5.288, 21.854], [9.964, 0.144, 20.16], [0.85, 9.058, 19.365], [4.52, 7.006, 20.253], [3.312, 1.789, 22.051], [8.563, 8.787, 22.051], [8.56, 5.289, 22.05], [6.056, 3.116, 14.604], [6.967, 4.784, 14.805], [9.635, 5.97, 14.294], [1.777, 4.995, 16.497], [8.24, 3.539, 23.867], [5.839, 1.78, 21.858], [5.409, 8.769, 19.658], [0.588, 1.779, 21.856], [7.228, 6.686, 15.316], [8.779, 6.582, 16.614], [7.092, 1.786, 23.442], [8.614, 6.844, 18.656], [0.897, 1.917, 19.82], [0.931, 5.489, 19.771], [8.637, 0.139, 18.484], [8.89, 3.512, 18.405], [4.426, 3.539, 22.344], [5.686, 1.664, 19.664], [2.989, 7.037, 23.865], [5.84, 8.785, 21.857], [7.519, 2.073, 18.756], [9.677, 0.038, 22.338], [7.092, 5.287, 23.442], [3.312, 8.788, 22.05], [0.548, 3.54, 23.81], [4.427, 7.04, 22.341], [5.799, 0.039, 23.813], [0.548, 0.038, 23.812], [5.067, 3.514, 20.248], [4.697, 8.593, 15.928], [8.82, 0.122, 16.476], [9.677, 7.038, 22.338], [9.53, 3.461, 16.372], [1.519, 0.48, 14.84], [4.542, 8.307, 13.237], [3.139, 3.666, 17.359], [4.343, 9.073, 17.932], [4.261, 1.832, 18.26], [9.769, 6.742, 20.27], [2.641, 7.695, 13.507], [7.492, 7.042, 13.277], [6.852, 10.181, 19.183], [1.272, 9.026, 13.012], [10.384, 5.258, 16.049], [7.097, 9.889, 12.748], [4.464, 3.107, 15.749], [9.751, 0.253, 13.89], [6.177, 8.322, 11.988], [2.958, 7.858, 15.402], [6.778, 8.838, 15.373], [0.001, 1.426, 16.07], [3.078, 0.275, 17.607], [1.903, 3.649, 19.224], [3.219, 1.72, 14.553], [7.845, 10.331, 14.549]]}, "structure_after_r2SCAN": {"cell_angstrom": [10.5, 10.5, 29.0], "elements": "O O O O Si O O Si O O O Si O O Si O O Si O O O O O O O O O O Si O Si O Si O O Si O Si O O O O Si O Si O O Si O O Si Si Si O O Si O O O O O Si Si O Si Si O Si Si Si O O O O O O O O O O O Hf Hf O Hf Hf O O O O O O O O O O O O O Hf O Hf O Hf O O O Hf O O O O Hf O O O O O Hf O Hf O Hf Hf Hf Hf Hf Hf Hf Hf O O O Hf Hf O O Hf O O O Hf O Hf O O O Sn O O O Sn O O O Sn O O O Sn O O Tm Sn O Tm Sn", "tags": "10111101010011110011001101001001100010001001010101010111000000010100100111211111222121211122212122222212121112221111221211211111212212222222111211111111111111111111111", "positions_angstrom": [[1.095, 1.875, 9.793], [8.316, 8.392, 5.311], [4.247, 4.925, 12.272], [1.699, 1.116, 12.209], [1.148, 2.375, 11.32], [8.625, 4.791, 12.048], [6.318, 6.711, 5.132], [2.678, 4.532, 12.593], [1.421, 1.264, 5.386], [5.366, 1.111, 10.328], [6.534, 1.057, 5.811], [5.37, 5.598, 5.824], [6.091, 9.098, 10.024], [4.11, 5.362, 9.644], [9.949, 7.64, 10.316], [10.182, 2.666, 11.936], [9.181, 1.003, 5.452], [1.27, 0.757, 8.683], [1.993, 6.009, 12.73], [7.615, 2.33, 11.566], [0.269, 9.429, 5.587], [5.67, 9.144, 5.619], [9.744, 7.378, 11.908], [3.151, 7.569, 8.605], [2.613, 5.385, 7.427], [5.803, 3.732, 10.589], [7.86, 4.992, 7.989], [8.038, 2.604, 7.169], [5.11, 5.162, 10.902], [3.978, 0.631, 5.587], [2.709, 4.539, 6.043], [9.369, 6.258, 9.748], [2.302, 8.606, 9.504], [3.137, 3.019, 6.34], [5.168, 0.045, 7.884], [8.206, 8.943, 8.211], [1.22, 9.745, 9.149], [0.126, 0.5, 5.97], [1.202, 4.577, 5.451], [2.591, 0.856, 7.756], [2.063, 3.705, 11.305], [9.595, 8.329, 7.633], [6.825, 8.054, 5.894], [6.084, 6.422, 11.049], [2.78, 1.459, 6.255], [5.269, 2.24, 12.762], [8.992, 4.563, 5.649], [9.064, 6.187, 12.759], [10.44, 6.802, 5.659], [7.443, 1.568, 14.694], [10.389, 5.257, 6.132], [1.007, 10.452, 13.198], [3.793, 6.082, 8.268], [1.104, 7.67, 10.188], [9.2, 3.639, 9.77], [5.986, 2.271, 11.271], [3.939, 5.173, 5.155], [8.042, 10.459, 7.646], [7.034, 8.044, 7.523], [0.086, 0.824, 7.582], [4.993, 6.322, 7.225], [9.786, 8.22, 6.017], [7.77, 4.099, 6.639], [8.786, 8.745, 9.802], [9.235, 4.966, 8.858], [5.028, 10.203, 9.513], [6.305, 4.276, 5.98], [5.329, 0.082, 6.262], [8.856, 3.363, 11.325], [7.97, 1.132, 6.534], [10.423, 5.112, 7.766], [3.546, 9.615, 10.016], [2.356, 0.282, 19.273], [7.036, 7.287, 18.752], [6.126, 6.982, 23.48], [10.2, 3.451, 19.86], [2.34, 1.957, 16.447], [4.664, 4.895, 17.798], [4.9, -0.005, 19.963], [1.608, 9.646, 17.234], [8.889, 1.73, 21.718], [2.169, 8.727, 23.106], [4.755, -0.022, 22.007], [7.792, 4.87, 18.534], [10.002, 3.48, 22.007], [5.871, 5.318, 19.233], [6.167, 5.225, 21.524], [5.633, 6.766, 15.995], [2.449, 3.53, 13.809], [9.73, 8.664, 18.229], [8.568, 6.976, 23.532], [3.316, -0.022, 23.531], [3.64, 5.228, 21.719], [4.309, 0.069, 15.483], [0.875, 6.98, 23.478], [10.397, 5.246, 17.913], [6.126, 3.478, 23.482], [0.918, 8.726, 21.521], [3.316, 3.478, 23.534], [2.168, 5.228, 23.106], [8.567, -0.023, 23.53], [7.421, 8.727, 23.108], [10.386, 1.666, 17.903], [2.169, 1.726, 23.106], [1.997, 7.173, 19.082], [0.917, 5.228, 21.52], [10.253, 0.088, 19.844], [1.125, 8.984, 19.051], [4.828, 6.945, 19.924], [3.639, 1.729, 21.718], [8.891, 8.727, 21.717], [8.888, 5.229, 21.716], [6.294, 3.057, 14.393], [7.212, 4.704, 14.712], [9.984, 5.842, 14.04], [2.039, 4.975, 16.28], [8.567, 3.479, 23.534], [6.167, 1.72, 21.524], [5.683, 8.713, 19.318], [0.916, 1.719, 21.522], [7.352, 6.621, 15.19], [9.019, 6.553, 16.336], [7.419, 1.726, 23.108], [8.893, 6.795, 18.363], [1.175, 1.849, 19.488], [1.233, 5.434, 19.44], [8.911, 0.068, 18.191], [9.153, 3.444, 18.11], [4.754, 3.479, 22.01], [5.958, 1.604, 19.329], [3.316, 6.977, 23.532], [6.167, 8.726, 21.524], [7.788, 2.007, 18.428], [10.005, -0.021, 22.005], [7.419, 5.228, 23.108], [3.639, 8.728, 21.717], [0.876, 3.48, 23.476], [4.754, 6.98, 22.008], [6.127, -0.021, 23.48], [0.875, -0.022, 23.478], [5.351, 3.451, 19.923], [4.848, 8.554, 15.613], [9.081, 0.033, 16.183], [10.005, 6.978, 22.005], [9.786, 3.418, 16.086], [1.734, 0.38, 14.567], [4.73, 8.254, 13.087], [3.392, 3.609, 17.066], [4.585, 9.046, 17.622], [4.525, 1.775, 17.937], [10.085, 6.692, 19.95], [2.797, 7.689, 13.282], [7.66, 6.97, 13.194], [7.131, 10.123, 18.877], [1.518, 9.035, 12.636], [10.656, 5.209, 15.802], [7.3, 9.796, 12.561], [4.67, 3.06, 15.457], [9.948, 0.172, 13.594], [6.366, 8.228, 11.847], [3.04, 7.873, 15.171], [6.964, 8.783, 15.193], [0.232, 1.39, 15.765], [3.32, 0.236, 17.3], [2.192, 3.582, 18.914], [3.42, 1.678, 14.238], [8.065, 10.239, 14.343]]}, "notes_on_the_results": {"known_limit": "Where our DFT code holds a lanthanide's 4f shell in the core, it uses pslibrary's PAW files with an added f projector. That projector was set by agreement with VASP, so a repeat in VASP isn't wholly independent. "}, "run_times": ["melt and quench of 2 cells with the learned potential PET-MAD, 64 runs (167 atoms): 2,134 to 5,450 s each on 4 vCPUs (AMD EPYC, Intel Xeon).", "r²SCAN relaxation in our DFT code, 127 runs (167 atoms): 148 to 1,973 s each on 16 vCPUs (AMD EPYC, Intel Xeon).", "HSE06 single point in our DFT code, 4 runs (167 atoms): 492 to 807 s each on 16 vCPUs (AMD EPYC)."]}